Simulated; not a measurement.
{"formula": "Cu3Ta8S24", "space_group": "Pm", "property": "orbital make-up of the electronic states", "method": {"name": "r²SCAN, with Löwdin's projections of the states", "program": "our DFT code", "known_error": "In our tests on 61 crystals, our DFT code and VASP agreed within 0.05 eV on a centre and 1 point on a share nine times in ten, but another choice of orbitals often changes a share by 10 to 60% of itself, and typically moves a centre by 0.1 eV, or by 0.3 for an early metal's d and 0.7 for a metal's p."}, "notes": ["Our DFT code projects the states on free atoms' orbitals, made orthogonal by Löwdin's method, and our own script averages over energy, so counts and shares are approximate.", "A shell's centre is the mean energy of the middle 80% of its filled states, over all its element's atoms, and its marks are the means around their 10% and 90% points. Its count includes its share of the bonds, so a formally empty shell has one too.", "Energies are from the Fermi level, and states are counted down to −12 eV, or −17 for Ta 5d and S 3p. A shell may have gaps between its marks, so its centre is a mean and needn't be a level. Weight in a distant band can pull a mark far out, and the centre too.", "Densities of states are of both spins, and are converged to about 5%, except beside narrow peaks and in dips. Those at the Fermi level are averaged over about 0.1 eV, so beside a steep edge they take in its tail.", "The rest of the states lies in shells that aren't named, such as most elements' outer s, or in no orbital, as between the atoms. Most metals' empty p shells aren't projected on, so their neighbours' counts and shares take in part of that weight.", "These states are calculated without spin–orbit coupling, which would split Ta 5d."], "values": {"filled_shells": {"Cu 3d": {"electrons_per_atom": 9.6, "centre_eV": -3.2, "lower_mark_eV": -4.9, "upper_mark_eV": -1.7}, "Ta 5d": {"electrons_per_atom": 3.7, "centre_eV": null, "lower_mark_eV": null, "upper_mark_eV": -1.4}, "S 3p": {"electrons_per_atom": 4.4, "centre_eV": -4.34, "lower_mark_eV": -6.8, "upper_mark_eV": -1.9}}, "states_at_the_fermi_level_per_eV_per_atom": 0.14, "mean_states_per_eV_per_atom_in_ranges_from_the_fermi_level": {"−1.5 to 0 eV": 0.19, "−0.3 to 0 eV": 0.12, "0 to 0.3 eV": 0.15, "0 to 1.5 eV": 0.35}, "shares_at_the_fermi_level_percent": {"Ta 5d": 64, "S 3p": 28, "Cu 3d": 3, "the rest": 6}, "states_at_the_fermi_level_per_eV_per_atom_of_its_element": {"Cu 3d": 0.046, "Ta 5d": 0.4, "S 3p": 0.058}}, "structure": {"cell": {"a": 9.65, "b": 3.426, "c": 21.645, "beta": 90.63}, "sites": [["Cu", "1a", 0, 0, 0], ["Cu", "1a", 0.501, 0, 0.0398], ["Cu", "1b", 0.1463, 0.5, 0.4996], ["Ta", "1a", 0.1513, 0, 0.8123], ["Ta", "1a", 0.2699, 0, 0.5864], ["Ta", "1a", 0.6619, 0, 0.2282], ["Ta", "1a", 0.7732, 0, 0.4564], ["Ta", "1b", 0.3718, 0.5, 0.9541], ["Ta", "1b", 0.4804, 0.5, 0.728], ["Ta", "1b", 0.8748, 0.5, 0.0856], ["Ta", "1b", 0.993, 0.5, 0.3116], ["S", "1a", 0.05, 0, 0.1026], ["S", "1a", 0.1288, 0, 0.2494], ["S", "1a", 0.1756, 0, 0.342], ["S", "1a", 0.1828, 0, 0.9337], ["S", "1a", 0.298, 0, 0.4821], ["S", "1a", 0.2945, 0, 0.712], ["S", "1a", 0.5462, 0, 0.9372], ["S", "1a", 0.6186, 0, 0.7903], ["S", "1a", 0.6617, 0, 0.6976], ["S", "1a", 0.6871, 0, 0.1062], ["S", "1a", 0.7936, 0, 0.556], ["S", "1a", 0.8094, 0, 0.3277], ["S", "1b", 0.015, 0.5, 0.7493], ["S", "1b", 0.0955, 0.5, 0.602], ["S", "1b", 0.3367, 0.5, 0.8301], ["S", "1b", 0.3504, 0.5, 0.059], ["S", "1b", 0.4526, 0.5, 0.609], ["S", "1b", 0.4791, 0.5, 0.1988], ["S", "1b", 0.5296, 0.5, 0.2916], ["S", "1b", 0.6084, 0.5, 0.4344], ["S", "1b", 0.846, 0.5, 0.2095], ["S", "1b", 0.8485, 0.5, 0.9807], ["S", "1b", 0.963, 0.5, 0.4322], ["S", "1b", 0.969, 0.5, 0.8415]], "relaxed_in": "r²SCAN", "starting_structure": "a calculated one from the Materials Project"}, "ground_state": {"method": "r²SCAN", "program": "our DFT code", "energy_above_hull_meV_per_atom": 20, "magnetic_order": "none"}, "notes_on_the_results": {"notes": ["Part of Ta 5d lies far down, among the s bands, which pull its lower mark down to −10.5 eV, and can pull its centre too, which comes out at −4.43 eV, so neither is given as a value.", "Within 1.5 eV of the Fermi level the density of states, per eV and atom and averaged over about 0.1 eV, is highest (0.66) at the upper end of that range. Within 1.5 eV of the Fermi level it is lowest (0.081) at −0.35 eV."]}, "run_times": {"this_property": ["Our DFT code, r²SCAN single point with density of states (35 atoms, 120 k-points, 399-point k-mesh for the density of states): 12 min on 16 vCPUs (Intel Xeon)."]}}